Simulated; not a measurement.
{"formula": "YIr4Sn6", "space_group": "I-42m", "property": "Mössbauer parameters", "of": {"nucleus": "193Ir"}, "method": {"name": "r²SCAN", "program": "dft", "known_error": "These runs use's own PAW data, which differ from the ground state's."}, "notes": ["Spin–orbit coupling is left out, which can move the gradients at and beside Ir and Sn. In our tests it moved some heavy elements' by next to nothing, and Bi's in Bi₂Se₃ by over half."], "values": {"sites": {"Ir": {"isomer_shift_mm_per_s": -0.69, "quadrupole_splitting_mm_per_s": -1.2, "Vzz_1e21_V_per_m2": -7.56, "asymmetry": 0.42, "Vzz_axis": "at 65° to its shortest bond (to Sn)"}}}, "structure": {"cell": {"a": 6.989, "c": 9.668}, "sites": [["Y", "2a", 0, 0, 0], ["Ir", "8i", 0.1892, 0.1892, 0.4231], ["Sn", "4c", 0, 0.5, 0], ["Sn", "8i", 0.1613, 0.1613, 0.7023]], "relaxed_in": "r²SCAN", "starting_structure": "a calculated one from the Alexandria database"}, "ground_state": {"method": "r²SCAN", "program": "dft", "energy_above_hull_meV_per_atom": 13, "magnetic_order": "none"}, "notes_on_the_results": {"notes": ["The parameters are for atoms at rest. Velocities are for the γ ray of 73 keV. The splitting has the sign of eQVzz, for the ground level's tabulated quadrupole moment Q of +751 mb (Stone, IAEA, INDC(NDS)-0833, 2021).", "By Löwdin's projections in the DFT code, Ir's d orbitals hold 8.22 electrons, and dxy + dx²−y² − (dxz + dyz)/2 − dz² is −0.15, with z along the axis of Vzz. These counts move charge from anions to cations, so they compare only between sites with like neighbours, and to about 0.03 electron. A positive imbalance makes Vzz more positive, but uneven p orbitals, which aren't counted, often outweigh it.", "The isomer shift is against Ir metal, from the density at the nucleus by a straight line that is fitted to the measured shifts of 7 sites. So few sites make the known error itself unsure, and five of them are complex ions, which we calculated in salts of our own choice."]}, "run_times": {"this_property": ["r²SCAN single point with electric field gradients (11 atoms, 9×9×9 k-mesh): 2.1 min on 4 vCPUs (Intel Xeon).", "r²SCAN single point with electric field gradients on a coarser k-mesh as a check (11 atoms, 7×7×7 k-mesh): 60 s on 4 vCPUs (Intel Xeon).", "r²SCAN single point (11 atoms, 7×7×7 k-mesh): 37 s on 4 vCPUs (AMD EPYC).", "Together these used 15 vCPU-minutes."]}}